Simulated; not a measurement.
{"formula": "CaMg5Cl12", "space_group": "C2/m", "property": "Bader charges", "method": {"name": "r²SCAN+rVV10, with Bader's analysis of the density", "program": "our DFT code", "known_error": "In our tests on over 100 crystals, our DFT code's and VASP's mean charges of an element differed by 0.01 e in the median, and by about 0.3 e at most, in perchlorates, where our DFT code's match a calculation with all the electrons."}, "notes": ["A Bader charge is not an oxidation state: in a salt it's usually smaller, and in an alloy it also counts how the atoms share the space.", "Our own script averages the atoms' charges, and gives any maximum of the density on a bond between two like atoms of a non-metal or metalloid to those atoms.", "The remaining notes are on the crystal's structure and ground state.", "The gap of a halide in r²SCAN+rVV10 is typically 25 to 35% too narrow, by our tests."], "values": {"mean_charges_e": {"Ca": 1.58, "Mg": 1.74, "Cl": -0.86}, "mean_basin_volumes_Å3": {"Ca": 12.5, "Mg": 5.5, "Cl": 31.0}}, "structure": {"cell": {"a": 6.402, "b": 11.088, "c": 11.845, "beta": 100.38}, "sites": [["Ca", "2a", 0, 0, 0], ["Mg", "2d", 0, 0.5, 0.5], ["Mg", "4g", 0, 0.3333, 0], ["Mg", "4h", 0, 0.1667, 0.5], ["Cl", "4i", 0.1275, 0, 0.3841], ["Cl", "4i", 0.3171, 0, 0.8787], ["Cl", "8j", 0.1287, 0.3336, 0.3853], ["Cl", "8j", 0.2192, 0.1788, 0.1213]], "relaxed_in": "r²SCAN+rVV10", "starting_structure": "a calculated one from the Alexandria database"}, "ground_state": {"method": "r²SCAN+rVV10", "program": "our DFT code", "energy_above_hull_meV_per_atom": 17, "magnetic_order": "none"}, "run_times": {"this_property": ["Our DFT code, r²SCAN+rVV10 single point with Bader charges (18 atoms, 108 k-points): 14 s on 16 vCPUs (Intel Xeon)."]}}